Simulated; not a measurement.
{"formula": "YBO3", "space_group": "Cmcm", "property": "Bader charges", "method": {"name": "r²SCAN, with Bader's analysis of the density", "program": "our DFT code", "known_error": "In our tests on over 100 crystals, our DFT code's and VASP's mean charges of an element differed by 0.01 e in the median, and by about 0.3 e at most, in perchlorates, where our DFT code's match a calculation with all the electrons."}, "notes": ["A Bader charge is not an oxidation state: in a salt it's usually smaller, and in an alloy it also counts how the atoms share the space.", "Our own script averages the atoms' charges, and gives any maximum of the density on a bond between two like atoms of a non-metal or metalloid to those atoms.", "The remaining notes are on the crystal's structure and ground state.", "The gap in r²SCAN is typically 20 to 30% too narrow, by our tests."], "structure": {"cell": {"a": 11.34, "b": 6.538, "c": 8.821}, "sites": [["Y", "4a", 0, 0, 0], ["Y", "8e", 0.3296, 0, 0], ["B", "4c", 0, 0.4241, 0.25], ["B", "8g", 0.1204, 0.7862, 0.25], ["O", "4c", 0, 0.8818, 0.25], ["O", "8f", 0, 0.3156, 0.1066], ["O", "8g", 0.1085, 0.5568, 0.25], ["O", "16h", 0.1751, 0.1587, 0.6084]], "relaxed_in": "r²SCAN", "starting_structure": "a calculated one from the Materials Project"}, "values": {"mean_charges_e": {"Y": 2.3, "B": 2.43, "O": -1.58}, "mean_basin_volumes_Å3": {"Y": 12.1, "B": 1.2, "O": 13.7}}, "ground_state": {"method": "r²SCAN", "program": "our DFT code", "energy_above_hull_meV_per_atom": 0, "magnetic_order": "none"}, "run_times": {"this_property": ["Our DFT code, r²SCAN single point with Bader charges (30 atoms, 144 k-points): 19 s on 16 vCPUs (AMD EPYC)."]}}